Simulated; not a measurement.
{"formula": "CaAlTaO5", "space_group": "C2/c", "property": "point defect", "of": {"defect": "La on Ca's site"}, "method": {"name": "HSE06 supercell at one k-point, with the atoms held where r²SCAN left them after a search in PBEsol, and corrected for its size", "program": "VASP 6.6.1, with our DFT code for the band gap and the permittivities, and pydefect 0.10.1 for the correction"}, "notes": ["Charges from +1 to −1 were calculated, in a supercell of 80 atoms whose images lie 10.3 Å apart. There, at one mean-value k-point, away from Γ, VASP relaxed ten defect structures with PBEsol, and then, with r²SCAN, the best at each charge that the defect held. A relaxation stops, often at its first step in the second functional, once it is predicted to gain under 4 meV more in the first or 8 meV in the second, and that gain is counted. One that runs out of steps may have up to 50 meV left. The size correction (after Kumagai and Oba) uses a static permittivity of 12 to 55 by axis.", "Only the nearest neighbours are listed, so longer bonds may be left out.", "In such a compound of Ta, HSE06's gap may be too wide as well as too narrow, and the levels' depths err with it.", "The remaining notes are on the crystal's structure and ground state.", "In a wide-gap oxide of Ti, V, Nb, Ta, Mo or W, the gap in r²SCAN is typically 0 to 15% below the measured edge of absorption, by our tests."], "caution": "Some of these results are doubtful; see the notes after them.", "structure": {"cell": {"a": 6.719, "b": 8.939, "c": 7.368, "beta": 114.4}, "sites": [["Ca", "4e", 0, 0.3325, 0.25], ["Al", "4e", 0, 0.6835, 0.25], ["Ta", "4a", 0, 0, 0], ["O", "4e", 0, 0.0744, 0.25], ["O", "8f", 0.1037, 0.2038, 0.6128], ["O", "8f", 0.1913, 0.4419, 0.9127]], "relaxed_in": "r²SCAN", "starting_structure": "a calculated one from the Materials Project"}, "values": {"host_band_gap_eV": 5.54, "stable_charges": [1, 0], "further_charges_may_be_stable": true, "transition_levels": [{"charges": "+1/0", "above_valence_band_eV": null, "below_conduction_band_eV": null}]}, "ground_state": {"method": "r²SCAN", "program": "our DFT code", "energy_above_hull_meV_per_atom": 7, "magnetic_order": "none"}, "notes_on_the_results": {"notes": ["VASP then ran HSE06 on two of the defect's structures and on the perfect cell, with the atoms held. Those are the states that were stable in r²SCAN or might become so, with any other spin that lay lowest in PBEsol but that neither of the two could hold, and the hybrid hasn't tested any other charge. The valence-band top is the perfect cell's highest level, moved by r²SCAN's step from its k-point to the true top, and the gap of 5.5 eV is HSE06's by our DFT code. These values leave out spin–orbit coupling, which narrows the ground state's gap by 0.05 eV.", "As the Fermi level rises through the gap, the defect's charge goes from +1 to 0. (+1/0) isn't settled: at a charge of 0, the study in r²SCAN, with self-interaction taken out, traps its electron, and the hybrid binds it less than that study does, and by under 0.6 eV if at all, on a structure from that study. It isn't known whether the defect can turn negative.", "Counting from the valence-band top, the study from r²SCAN's energies, in the same gap, has (+1/0) at 4.80 eV. That study's energy at a charge of 0 isn't plain r²SCAN's, whose self-interaction tends to spread a carrier. The trapped electron's energy is taken from its orbital, as calculated in the same structure without that carrier.", "At a charge of +1, it has 7 O at 2.37 to 2.66 Å, where Ca had 7 O at 2.31 to 2.72 Å.", "With self-interaction taken out, the study in r²SCAN traps an electron 0.74 eV from the conduction-band bottom, at a charge of 0. Methods can differ by half an eV or more on such a carrier, even on one structure.", "Where La has a partly filled d or f shell, its levels are less sure, since its structures and spins come from semilocal functionals, and a hybrid too can misplace such a shell. At a charge of −1 the extra electrons spread widely from each of the search's usual starting structures that settled in PBEsol, whose conduction band lies too low. A DX centre isn't ruled out.", "These further numbers aren't settled. A state at a charge of 0 isn't counted, since a carrier is bound less than in r²SCAN with its self-interaction taken out. If it is counted, then by HSE06's own states, at +1 and 0, (+1/0) lies 0.28 eV below the conduction-band bottom.", "No starting structure put a second electron into the first one's distortion, so a state with two may lie lower than any here, which would deepen its level or add one."], "on_the_method": {"known_error": "Twenty donors' levels were 0.13 eV from measured ones on average, but the eight deeper than 0.1 eV were 0.3 off and the worst 1.2."}}, "run_times": {"this_property": ["Our DFT code, r²SCAN single point (16 atoms, 48 k-points): 11 s on 4 vCPUs (Intel Xeon Platinum 8488C).", "Our DFT code, HSE06 single point with band energies (16 atoms, 30 k-points, bands at 2 k-points): 37 s on 16 vCPUs (AMD EPYC).", "Our DFT code, r²SCAN single point with band energies (16 atoms, 96 k-points, bands at 4 k-points): 16 s on 4 vCPUs (AMD EPYC).", "Our DFT code, r²SCAN DFPT Γ-point phonons, permittivity and Born charges with their ground state (16 atoms, 48 k-points, further k-points of its own for the field's response): 32 s on 16 vCPUs (AMD EPYC).", "pydefect, finite-size charge corrections, 18 runs: 2 to 5 s each on 4 vCPUs, summing to 56 s.", "Its runs, timed or not, include those on the perfect crystal, and the semilocal search for the defect's structures."]}}